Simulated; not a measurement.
{"formula": "AgAu(CN)4", "space_group": "P2/c", "property": "band gap", "method": {"name": "HSE06, without phonons or spin–orbit coupling, but for the values that name the coupling", "program": "dft", "known_error": "In our tests on crystals other than halides to which it gave 4 to 6 eV, HSE06 missed 14 measured band gaps by 0.4 eV on average, nearly always too narrow, and 28 edges of absorption by as much, either way."}, "notes": ["HSE06's band edges were sought on its k-mesh, at points where the ground state's bands lie at or near their edges, and where its own levels pointed to a narrower gap. So a place that symmetry doesn't fix is usually taken from those bands, and is only rough.", "The change that spin–orbit coupling makes to the gap is from HSE06 made self-consistent with it.", "Coordinates of k are in the reciprocal axes of the conventional cell."], "structure": {"cell": {"a": 6.072, "b": 5.245, "c": 13.075, "beta": 109.3}, "sites": [["Ag", "2e", 0, 0.2645, 0.25], ["Au", "2b", 0.5, 0.5, 0], ["C", "4g", 0.3043, 0.4578, 0.095], ["C", "4g", 0.3368, 0.2043, 0.9109], ["N", "4g", 0.1916, 0.4282, 0.1498], ["N", "4g", 0.2477, 0.0266, 0.8628]], "relaxed_in": "r²SCAN", "starting_structure": "a calculated one from the Materials Cloud three-dimensional crystals database, as copied in the data set Massive Atomic Diversity"}, "values": {"band_gap_eV": 4.07, "gap_type": "indirect", "valence_top_at": "zone-boundary point k = (0.5, 0, 0)", "conduction_bottom_at": "near k = (0.11, 0, 0.33)", "least_direct_gap_eV": 4.21, "least_direct_gap_at": "near k = (0.15, 0, 0.34)", "band_gap_with_spin_orbit_eV": 3.99, "least_direct_gap_with_spin_orbit_eV": 4.11}, "ground_state": {"method": "r²SCAN", "program": "dft", "energy_above_hull_meV_per_atom": 586, "band_gap_eV": 2.91, "band_gap_with_spin_orbit_eV": 2.84, "magnetic_order": "none"}, "run_times": {"this_property": ["HSE06 single point with band energies, 2 runs (20 atoms): 12 s (8 k-points, bands at 3 k-points) and 17 s (24 k-points, bands at 6 k-points) on 16 vCPUs (AMD EPYC).", "HSE06+SOC single point with band energies (20 atoms, 8 k-points, bands at 3 k-points): 53 s on 16 vCPUs (Intel Xeon 6975P-C).", "Together these used 22 vCPU-minutes."]}}